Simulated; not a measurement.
{"formula": "Cs2In2(Te4O10)(TeO3)2", "space_group": "P-1", "property": "relaxed structure and ground state", "method": {"name": "revPBE+D3", "program": "dft", "in_general": "The crystal is relaxed with density functional theory in a plane-wave PAW code, using revPBE+D3, with spin. That is revPBE, a GGA functional, with the D3(BJ) correction for dispersion forces. DFT starts from a learned potential's guess (PET-MAD or PET-OMat) where that lies near the starting structure, and from the starting structure too where the guess goes far. A few collinear magnetic orders are tried wherever a moment survives, and the relaxation keeps the starting symmetry unless such an order lowers it. All this is at 0 K, for perfectly ordered crystals, without zero-point energy, spin–orbit coupling or a Hubbard U."}, "notes": ["Its formula, as written here, counts as 2 formula units."], "structure": {"cell": {"a": 5.856, "b": 7.843, "c": 11.309, "alpha": 79.16, "beta": 89.55, "gamma": 69.2}, "sites": [["Cs", "2i", 0.178, 0.608, 0.3387], ["In", "1a", 0, 0, 0], ["In", "1f", 0.5, 0, 0.5], ["Te", "2i", 0.076, 0.8308, 0.6528], ["Te", "2i", 0.2271, 0.5058, 0.9215], ["Te", "2i", 0.4833, 0.0325, 0.1622], ["O", "2i", 0.1142, 0.4523, 0.1064], ["O", "2i", 0.1703, 0.2268, 0.4197], ["O", "2i", 0.2078, 0.7498, 0.9298], ["O", "2i", 0.2515, 0.5749, 0.7333], ["O", "2i", 0.2497, 0.1292, 0.9103], ["O", "2i", 0.2626, 0.9049, 0.158], ["O", "2i", 0.2783, 0.8218, 0.5206], ["O", "2i", 0.3833, 0.0696, 0.6762]], "relaxed_in": "revPBE+D3", "starting_structure": "a measured one from the Crystallography Open Database", "before_relaxation": {"space_group": "P-1", "cell": {"a": 5.808, "b": 7.746, "c": 11.288, "alpha": 79.55, "beta": 89.42, "gamma": 69.38}, "sites": [["Cs", "2i", 0.1813, 0.61, 0.3391], ["In", "1a", 0, 0, 0], ["In", "1f", 0.5, 0, 0.5], ["Te", "2i", 0.0766, 0.8259, 0.6523], ["Te", "2i", 0.2215, 0.5085, 0.9205], ["Te", "2i", 0.4861, 0.0241, 0.1659], ["O", "2i", 0.1107, 0.465, 0.1026], ["O", "2i", 0.1648, 0.2218, 0.4293], ["O", "2i", 0.184, 0.7561, 0.9228], ["O", "2i", 0.2338, 0.5731, 0.7342], ["O", "2i", 0.2395, 0.1287, 0.9023], ["O", "2i", 0.2743, 0.8955, 0.1481], ["O", "2i", 0.2936, 0.8137, 0.5306], ["O", "2i", 0.4068, 0.0767, 0.6727]]}}, "values": {"volume_Å3_per_atom": 18.31, "density_g_per_cm3": 5.29, "formation_energy_eV_per_atom": -1.234, "band_gap_eV": 3.07, "least_direct_gap_eV": 3.07, "magnetic_order": "none"}, "measured": ["Measured at 298 K: a = 5.808 Å, b = 7.746 Å, c = 11.288 Å, α = 79.55°, β = 89.42° and γ = 69.38° (Bae et al., Inorganic Chemistry, 2014; COD 4341257). The relaxed volume is 2.0% larger. In the measured cell, the relaxed fractional coordinates put every atom within 0.17 Å of its measured place."], "notes_on_the_results": {"notes": ["Relaxed Cs₂In₂(Te₄O₁₀)(TeO₃)₂ (its formula unit is taken as CsInTe₃O₈): space group P-1, 26 atoms in the primitive cell, 18.31 Å³ per atom, 5.29 g/cm³", "Neighbours: Cs has 10 O at 2.97 to 3.80 Å [1 more O at 4.18 Å]. In1 and In2 have 6 O at 2.17 to 2.20 Å [InO₆ octahedron, angles 86 to 94°]. Te1 and Te3 have 3 O at 1.89 to 1.94 Å [TeO₃ trigonal pyramid]. Te2 has 4 O at 1.90 to 2.20 Å. O1 has 2 Te at 1.92 and 2.20 Å (102° apart) and 1 Cs at 3.17 Å. O2 and O7 have 1 Te at 1.89 to 1.90 Å, 1 In at 2.17 to 2.20 Å (Te–O–In 118°) and 2 Cs (1 at 2.97 to 3.07 and 1 at 3.56 to 3.80 Å). O3 has 1 Te at 1.90 Å and 1 In at 2.20 Å (Te–O–In 144°). O4 has 2 Te at 1.94 and 2.11 Å (118° apart) and 2 Cs at 3.30 and 3.48 Å. O5 and O8 have 1 Te at 1.90 to 1.92 Å, 1 In at 2.20 Å (Te–O–In 115 to 134°) and 1 Cs at 3.34 to 3.57 Å. O6 has 1 Te at 1.90 Å, 1 In at 2.20 Å (Te–O–In 117°) and 1 Cs at 2.98 Å. The shortest Cs–Te distance is 4.14 Å.", "Formation energy: −1.234 eV per atom, from bcc Cs (space group Im-3m), fcc In (space group Fm-3m, not its usual form), trigonal Te (space group P3_121) and O₂ molecules.", "Magnetism: no moments survive from a start with parallel spins.", "Band gap (revPBE+D3): 3.07 eV, direct, at the zone-boundary point k = (0.5, 0.5, 0.5). The conduction bands are as low at a point near k = (0.54, 0.37, 0.42), to within 0.01 eV. Here k is in the reciprocal axes of the conventional cell."]}, "run_times": {"this_calculation": ["The learned potential PET-MAD, first guess at the structure, which DFT may not use (26 atoms): 19 s on 4 vCPUs (Intel Xeon).", "revPBE+D3 single point, 2 runs (26 atoms): 12 s (24 k-points, spin-polarised) and 19 s (100 k-points) on 16 vCPUs (Intel Xeon).", "revPBE+D3 relaxation (26 atoms, 24 k-points, 8 steps): 19 s on 16 vCPUs (Intel Xeon).", "revPBE+D3 single point with band energies, 3 runs (26 atoms, 24 k-points): from 8 s (bands at 30 k-points) to 20 s (bands at 87 k-points) on 16 vCPUs, summing to 38 s.", "s-dftd3, D3 dispersion energies at several volumes (26 atoms): 2 s on 4 vCPUs (Intel Xeon).", "Together these used 25 vCPU-minutes."]}}